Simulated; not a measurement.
{"formula": "CsCaF3", "space_group": "Pm-3m", "property": "point defect", "of": {"defect": "Ca on Cs's site"}, "method": {"name": "r²SCAN supercell at one k-point, searched from several starting structures in PBEsol, relaxed in VASP, given its energies by single points in our DFT code, corrected for its size, and set against HSE06's band edges", "program": "VASP 6.6.1 for the supercells' structures, with our DFT code for their energies, our DFT code for the band edges and the permittivity, and pydefect 0.10.1 for the correction", "known_error": "This sort of defect wasn't checked systematically, but donors' levels deeper than 0.1 eV were 0.4 eV from measured ones on average, and anion vacancies' 0.6 eV; formation energies were 0.5 eV off for Schottky and Frenkel pairs, nearly all in halides, and a like calculation of neutral oxygen vacancies was 0.8 eV off. All those tests but the oxygen vacancies' had VASP's energies for the supercells, and not our DFT code's. The cells weren't relaxed again in our DFT code, which would usually change the energies only slightly. A capture's relaxation and emission peak are more sensitive to that."}, "notes": ["The remaining notes are on the crystal's structure and ground state.", "The gap of a halide in r²SCAN is typically 25 to 35% too narrow, by our tests."], "caution": "Some of these results are doubtful; see the notes after them.", "structure": {"cell": {"a": 4.517}, "sites": [["Cs", "1a", 0, 0, 0], ["Ca", "1b", 0.5, 0.5, 0.5], ["F", "3c", 0, 0.5, 0.5]], "relaxed_in": "r²SCAN", "starting_structure": "a calculated one from the Materials Project"}, "values": {"host_band_gap_eV": 9.24, "stable_charges": [1, 0, -1], "transition_levels": [{"charges": "+1/0", "above_valence_band_eV": 8.01, "below_conduction_band_eV": 1.23}, {"charges": "0/-1", "above_valence_band_eV": 8.6, "below_conduction_band_eV": 0.64}], "formation_energy_with_fermi_level_at_valence_band_top_eV": {"+1": -5.53, "0": 2.48, "-1": 11.08, "-2": 20.51, "-3": 30.26}, "formation_energy_with_fermi_level_in_mid_gap_eV": -0.91, "growth_for_these_energies": {"favours_the_defect": "most", "chemical_potentials_from_elements_at_0_K_eV": {"Ca": -0.8, "Cs": 0.0}, "in_equilibrium_with": ["elemental Cs", "solid CaF₂ from the Materials Project"]}, "opposite_growth": {"chemical_potentials_from_elements_at_0_K_eV": {"Ca": -10.77, "Cs": -4.66}, "in_equilibrium_with": ["F₂ gas at 1000 K and 1 bar", "solid Cs₃Ca₂F₇ from OQMD"], "adds_to_formation_energy_eV": 5.3}, "unpaired_electrons": {"+1": 0, "0": 1, "-1": 0}, "capture_of_a_carrier": {"charge_before": 0, "captures": "hole", "zero_phonon_line_eV": 8.01, "relaxation_energy_eV": null, "mean_phonon_energy_meV": null, "huang_rhys_factor": null, "classical_barrier_to_nonradiative_capture_eV": null, "emission_peak_if_radiative_eV": null, "emission_width_at_300_K_eV": null}}, "ground_state": {"method": "r²SCAN", "program": "our DFT code", "energy_above_hull_meV_per_atom": 0, "magnetic_order": "none"}, "notes_on_the_results": {"notes": ["Charges from +1 to −3 were calculated, in a supercell of 50 atoms whose images lie 10.1 Å apart. There, at one mean-value k-point, away from Γ, VASP relaxed 20 defect structures with PBEsol, and then, with r²SCAN, the best at each charge that the defect held. A relaxation stops, often at its first step in the second functional, once it is predicted to gain under 4 meV more in the first or 8 meV in the second, and that gain is counted. One that runs out of steps may have up to 50 meV left. The size correction (after Kumagai and Oba) uses a static permittivity of 8.1.", "Aligned by the mean electrostatic potential, HSE06's valence-band top lies 1.04 eV below r²SCAN's, and its conduction-band bottom 0.16 eV above r²SCAN's, whose gap is 8.04 eV with the supercell's settings. Unless it is said below, a deep level stays put while those edges move, so its depth changes by that edge's shift.", "The formation energies and levels are from single points in our DFT code with r²SCAN, at the same k-point, on the structures that VASP relaxed: the perfect cell's and the defect's at charges of +1, 0, −1, −2 and −3. The elements' energies are our DFT code's too, as the chemical potentials are. The structures, the spins, the orbitals that decide which states count and the relaxation that follows a capture are VASP's. So are r²SCAN's own gap and band edges above, and the energy by which the perfect crystal traps a carrier, which therefore compares only roughly with the energies here.", "At a charge of +1, it has 6 F at 2.31 to 2.42 Å, where Cs had 12 F at 3.19 Å (of which 6 F are now 3.51 to 4.04 Å away), and lies 0.9 Å off the site. At a charge of 0, with one unpaired electron and 48% of the atoms' spin on one Ca, it has 4 F at 2.32 Å, where Cs had 12 F at 3.19 Å (of which 8 F are now 3.42 to 4.20 Å away), and lies 0.9 Å off the site. At a charge of −1, it has 4 F at 2.37 Å, where Cs had 12 F at 3.19 Å (of which 8 F are now 3.57 to 4.33 Å away), and lies 0.9 Å off the site.", "At a charge of 0 the defect can capture a hole from the valence-band top, which frees 8.01 eV. The energy that the atoms then give to phonons is too sensitive to the small forces that were left on the initial structure, so it isn't given, and nor is what follows from it. Any error in HSE06's gap passes into these energies. The hole is taken from its band's edge, though by this method it first traps itself in this crystal, by 1.48 eV, which would lower the zero-phonon line by as much.", "F₂ is taken as no richer than at 1000 K and 1 bar, and all else is at 0 K. With the Fermi level less than 5.53 eV above the valence-band top its energy is below zero, so it would form until it had pushed the Fermi level back.", "The size correction reaches 2.0 eV, so the energy at a charge of −3 is less sure. Only the nearest neighbours are listed, so longer bonds may be left out. HSE06 often makes so wide a gap too narrow, by a few tenths of an eV or, in the widest, by over 2 eV, so levels may lie further from one edge or both than is given, and one just inside the true gap may be missed. The edges' error also passes into the formation energies of charged states, and of those with a shallow or localised carrier."]}, "run_times": {"this_property": ["Our DFT code, r²SCAN single point (5 atoms, 5×5×5 k-mesh): 4 s on 4 vCPUs (Intel Xeon).", "Our DFT code, HSE06 single point with band energies (5 atoms, 54 k-points, bands at 1 k-point): 6 s on 16 vCPUs (AMD EPYC).", "Our DFT code, r²SCAN single point with band energies (5 atoms, 256 k-points, bands at 4 k-points): 5 s on 4 vCPUs (Intel Xeon).", "Our DFT code, r²SCAN DFPT Γ-point phonons, permittivity and Born charges with their ground state (5 atoms, 5×5×5 k-mesh, further k-points of its own for the field's response): 15 s on 4 vCPUs (AMD EPYC).", "pydefect, finite-size charge corrections, 23 runs: 1 to 3 s each on 4 vCPUs, summing to 35 s.", "Our DFT code, r²SCAN single point, 6 runs (50 atoms, 1 k-point): from 21 s to 1.7 min (spin-polarised, charged cell) on 4 vCPUs (Intel Xeon), summing to 5.4 min.", "Its runs, timed or not, include those on the perfect crystal, and any on an element, but not those behind its hull of competing phases."]}}